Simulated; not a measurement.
{"formula": "SrAl2Te2Se2", "space_group": "Cccm", "property": "large polarons", "method": {"name": "r²SCAN+rVV10, by Fröhlich's model and Feynman's solution of it, from the band masses, the Born charges and the vibrations at Γ, with the response to a field in r²SCAN", "program": "dft", "known_error": "In our tests on six simple semiconductors and halides, the electrons' coupling lay within 20% of the value that follows from measurements in five (listed by Devreese, arXiv:cond-mat/0004497) and was half of it in CuCl (whose measured phonon we took from memory), and holes, edges of d or f bands and compounds of Pb, Bi or Po weren't tested."}, "notes": ["Spin–orbit coupling is left out. Where an edge is made of the levels of Te or Se, other than s levels, it can change that carrier's mass severalfold, and the other values change with the mass.", "Masses are in electron masses, at the polar phonons' energy from each band edge, and α is the Fröhlich coupling. The model leaves out short-range forces, which can trap a carrier whatever its α.", "Here k is in the reciprocal vectors of the cell that is given.", "The remaining notes are on the crystal's structure and ground state.", "The gap in r²SCAN+rVV10 is typically 20 to 30% too narrow, by our tests."], "caution": "Some of these results are doubtful; see the notes after them.", "structure": {"cell": {"a": 6.496, "b": 11.502, "c": 11.281}, "sites": [["Sr", "4a", 0, 0, 0.25], ["Al", "8l", 0.0169, 0.2553, 0], ["Te", "8l", 0.2449, 0.9217, 0], ["Se", "8k", 0.25, 0.25, 0.1651]], "relaxed_in": "r²SCAN+rVV10", "starting_structure": "a calculated one, made by putting other elements into a structure from the Materials Project or the Crystallography Open Database and relaxing it with the learned potential PET-OMat"}, "values": {"electron_frohlich_coupling": null, "electron_polaron_binding_meV": null, "electron_polaron_mass_m_e": null, "hole_frohlich_coupling": null, "hole_polaron_binding_meV": null, "hole_polaron_mass_m_e": null, "mean_longitudinal_polar_phonon_meV": null}, "ground_state": {"method": "r²SCAN+rVV10", "program": "dft", "energy_above_hull_meV_per_atom": 27, "magnetic_order": "none"}, "notes_on_the_results": {"notes": ["A polar vibration is so soft that the coupling depends on small errors in the forces. The lowest polar one lies at 27 cm⁻¹, and its kinetic energy is 57% Te, 25% Se and 11% Al. Adding (2.5 meV)² to the square of each vibration's energy changes the coupling by more than our limit of 8%.", "ε∞ is 5.68 and ε₀ is 10.9, and 1/ε∞ − 1/ε₀, as a mean over directions, is 0.0828. The longitudinal polar modes that screen most lie between 5 and 47 meV. One mean stands for them only roughly. Of all this, only ε∞ counts as a value.", "Electrons, at the zone-boundary point k = (0, 1, 0): the conductivity mass is 0.41, and α uses ⟨√m⟩² = 0.42. Summed over the polar modes, α is 1.55, and with a mean phonon of 19 meV the length √(ħ/2mω) is 21.9 Å. The polaron is bound by 30.0 meV, and its mass is 0.55. None of these numbers for the electrons counts as a value, since they rest on that soft vibration.", "Holes, at the zone-boundary point k = (0, 0, 0.5): the conductivity mass is 0.60, and α uses ⟨√m⟩² = 0.69, over 2 bands. Summed over the polar modes, α is 1.96, and with a mean phonon of 19 meV the length √(ħ/2mω) is 17.0 Å. The polaron is bound by 38.5 meV, and its mass is 0.96. With the band's anisotropy, the coupling is taken to add to the polaron's mass as α = 2.38 would in a round band. The bands' mixing, which is left out, would make the polaron heavier. By direction and band, the masses run from about 0.30 to 1.5 or more, so one mass stands for them only roughly. None of these numbers for the holes counts as a value, since they rest on that soft vibration."]}, "run_times": {"this_property": ["r²SCAN+rVV10 finite-difference Γ-point phonons with their ground state (14 atoms, 48 k-points): 82 s on 16 vCPUs (AMD EPYC).", "r²SCAN DFPT permittivity and Born charges with their ground state (14 atoms, 48 k-points, further k-points of its own for the field's response): 41 s on 16 vCPUs (AMD EPYC).", "r²SCAN+rVV10 single point with band energies, 2 runs (14 atoms, 24 k-points, bands at 56 k-points): 11 to 13 s each on 16 vCPUs (AMD EPYC).", "Together these used 39 vCPU-minutes."]}}